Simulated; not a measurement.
{"formula": "Al2BiP", "space_group": "I-42d", "property": "spin–orbit splittings at the band edges", "method": {"name": "r²SCAN with spin–orbit coupling", "program": "dft", "known_error": "In our tests on 11 semiconductors with no atom heavier than tellurium, r²SCAN's split-off energies were typically 5% under the measured ones (in Carrier and Wei, arXiv:cond-mat/0403409), while its gaps are usually too narrow, and its spin splittings have had only one test against measurement (Sakano et al., arXiv:1205.3005)."}, "notes": ["The bands, and so the gap, were made self-consistent with spin–orbit coupling, with no atom moved.", "Coordinates of k are in the reciprocal axes of the conventional cell.", "The remaining notes are on the crystal's structure and ground state.", "Without spin–orbit coupling, the gap in r²SCAN+rVV10 of a compound of Pb, Bi or Po can be far wider than the real one, as it is in PbTe and Bi₂Te₃.", "With spin–orbit coupling a gap in r²SCAN+rVV10 is usually too narrow, so it needn't be nearer the real one than the gap without."], "values": {"r²SCAN_gap_without_the_coupling_eV": 1.19, "r²SCAN_gap_with_the_coupling_eV": 0.93, "valence_top_at": "near k = (0.01, 0, 0)", "conduction_bottom_at": "Γ", "valence_split_off_energy_eV": 1.17, "valence_spin_splitting_meV": 5, "valence_spin_splitting_coefficient_α_eV_Å": 0.21, "conduction_spin_splitting_meV": 0, "conduction_spin_splitting_coefficient_α_eV_Å": "under 0.05"}, "structure": {"cell": {"a": 5.901, "c": 11.65}, "sites": [["Al", "8d", 0.297, 0.25, 0.125], ["Bi", "4a", 0, 0, 0], ["P", "4b", 0, 0, 0.5]], "relaxed_in": "r²SCAN+rVV10", "starting_structure": "a calculated one from the Alexandria database"}, "ground_state": {"method": "r²SCAN+rVV10", "program": "dft", "energy_above_hull_meV_per_atom": 66, "magnetic_order": "none"}, "notes_on_the_results": {"notes": ["Without the coupling, the valence edge at Γ has three levels within 197 meV. With it, the second pair of levels there lies 133 meV lower than the first, and the third 1.25 eV lower. That fits one threefold level which the crystal field has split, with a split-off energy of 1.17 eV, though the levels' orbitals weren't examined.", "Without the coupling, the conduction edge isn't a threefold level that lies clear of the other bands, so it gets no split-off energy.", "Spins at the valence edge: the band's two branches lie 4.7 meV apart. The edge lies 0.011 Å⁻¹ from Γ, where time reversal makes them meet, and 1.0 meV higher than the band there. Near Γ they part by 2αk, with a linear coefficient α of 0.21 eV Å across [0 0 1] and next to nothing along it. The spins turn the opposite way to k as k goes round the point, in Dresselhaus's pattern. Their component along any one axis makes up at most 50% of their squared length, with each direction of k weighted by its splitting squared. By the same measure, Rashba's pattern makes up 0%.", "Spins at the conduction edge: the band's two branches lie within 1 meV of each other. Near Γ they have no splitting that is linear in k, or one with a coefficient under 0.05 eV Å."]}, "run_times": {"this_property": ["r²SCAN single point, 2 runs (8 atoms): 5 s (75 k-points) and 8 s (200 k-points) on 4 vCPUs (AMD EPYC).", "r²SCAN single point with band energies, 3 runs (8 atoms, 75 k-points): from 6 s (bands at 6 k-points) to 9 s (bands at 21 k-points) on 4 vCPUs (AMD EPYC), summing to 24 s.", "r²SCAN+SOC single point with band energies (8 atoms, 75 k-points, with a search for the band edges over many further k-points): 18 s on 16 vCPUs (AMD EPYC).", "Together these used 7.3 vCPU-minutes."]}}